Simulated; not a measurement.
{"formula": "LaNiHf2N4", "space_group": "Cmcm", "property": "orbital make-up of the electronic states", "method": {"name": "r²SCAN, with Löwdin's projections of the states", "program": "our DFT code", "known_error": "In our tests on 61 crystals, our DFT code and VASP agreed within 0.05 eV on a centre and 1 point on a share nine times in ten, but another choice of orbitals often changes a share by 10 to 60% of itself, and typically moves a centre by 0.1 eV, or by 0.3 for an early metal's d and 0.7 for a metal's p."}, "notes": ["Our DFT code projects the states on free atoms' orbitals, made orthogonal by Löwdin's method, and our own script averages over energy, so counts and shares are approximate.", "A shell's centre is the mean energy of the middle 80% of its filled states, over all its element's atoms, and its marks are the means around their 10% and 90% points. Its count includes its share of the bonds, so a formally empty shell has one too.", "What a shell has below the lowest energy that is counted, as in the 2s bands of N, O and F, is left out, so its count can be short.", "Energies are from the Fermi level, and states are counted down to −12 eV. A shell may have gaps between its marks, so its centre is a mean and needn't be a level. Weight in a distant band can pull a mark far out, and the centre too.", "Densities of states are of both spins, and are converged to about 5%, except beside narrow peaks and in dips. Those at the Fermi level are averaged over about 0.1 eV, so beside a steep edge they take in its tail.", "The rest of the states lies in shells that aren't named, such as most elements' outer s, or in no orbital, as between the atoms. Most metals' empty p shells aren't projected on, so their neighbours' counts and shares take in part of that weight.", "The d shell of La is wide enough to take in part of the neighbours' states, so its weight in the filled states and at the Fermi level can be too high.", "The f shell of La is empty in the free atom, so its count is mixed in from other states, and its weight in the filled states and at the Fermi level depends much on the projection.", "These states are calculated without spin–orbit coupling, which would split Hf 5d.", "The remaining notes are on the crystal's structure and ground state.", "r²SCAN can give a metal moments that are too large, or that the real one lacks, and can choose the wrong order."], "caution": "The crystal's structure or ground state is in some doubt; see the notes after the results.", "structure": {"cell": {"a": 3.265, "b": 11.014, "c": 11.134}, "sites": [["La", "4c", 0, 0.1031, 0.25], ["Ni", "4c", 0, 0.839, 0.25], ["Hf", "8f", 0, 0.3662, 0.0554], ["N", "4a", 0, 0, 0], ["N", "4c", 0, 0.4371, 0.25], ["N", "8f", 0, 0.2643, 0.6075]], "relaxed_in": "r²SCAN", "starting_structure": "a calculated one from the Alexandria database"}, "values": {"filled_shells": {"La 5d": {"electrons_per_atom": 1.5, "centre_eV": -3.55, "lower_mark_eV": -5.8, "upper_mark_eV": -0.8}, "La 4f": {"electrons_per_atom": 0.3, "centre_eV": -2.29, "lower_mark_eV": -5.1, "upper_mark_eV": -0.3}, "Ni 3d": {"electrons_per_atom": 8.5, "centre_eV": -2.34, "lower_mark_eV": -4.9, "upper_mark_eV": -0.5}, "Hf 5d": {"electrons_per_atom": 2.1, "centre_eV": -3.96, "lower_mark_eV": -5.9, "upper_mark_eV": -1.4}, "N 2p": {"electrons_per_atom": 4.1, "centre_eV": -3.86, "lower_mark_eV": -5.7, "upper_mark_eV": -1.3}}, "states_at_the_fermi_level_per_eV_per_atom": 0.23, "mean_states_per_eV_per_atom_in_ranges_from_the_fermi_level": {"−1.5 to 0 eV": 0.53, "−0.3 to 0 eV": 0.39, "0 to 0.3 eV": 0.18, "0 to 1.5 eV": 0.14}, "shares_at_the_fermi_level_percent": {"Ni 3d": 50, "N 2p": 32, "Hf 5d": 6, "La 5d": 4, "La 4f": 3, "the rest": 4}, "states_at_the_fermi_level_per_eV_per_atom_of_its_element": {"La 5d": 0.077, "La 4f": 0.048, "Ni 3d": 0.94, "Hf 5d": 0.059, "N 2p": 0.15}}, "ground_state": {"method": "r²SCAN", "program": "our DFT code", "energy_above_hull_meV_per_atom": 28, "magnetic_order": "ferromagnetic", "kind_of_order_is_decided_in_this_method": false}, "notes_on_the_results": {"notes": ["Within 1.5 eV of the Fermi level the density of states, per eV and atom and averaged over about 0.1 eV, is highest (0.75) at the lower end of that range. Within 1.5 eV of the Fermi level it is lowest (0.070) at +1.45 eV.", "The remaining notes are on the crystal's structure and ground state.", "The magnetic order is undecided, since the lowest states are too close to rank with confidence."]}, "run_times": {"this_property": ["Our DFT code, r²SCAN single point with density of states (16 atoms, 484 k-points, 2,646-point k-mesh for the density of states, spin-polarised): 3.4 min on 16 vCPUs (AMD EPYC)."]}}